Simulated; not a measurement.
{"formula": "SrCaAu2", "space_group": "P4/mmm", "property": "Bader charges", "method": {"name": "r²SCAN, with Bader's analysis of the density", "program": "our DFT code", "known_error": "In our tests on over 100 crystals, our DFT code's and VASP's mean charges of an element differed by 0.01 e in the median, and by about 0.3 e at most, in perchlorates, where our DFT code's match a calculation with all the electrons."}, "notes": ["A Bader charge is not an oxidation state: in a salt it's usually smaller, and in an alloy it also counts how the atoms share the space.", "Our own script averages the atoms' charges, and gives any maximum of the density on a bond between two like atoms of a non-metal or metalloid to those atoms.", "Electrons between the atoms, as in an electride, count as an atom's unless the density has a maximum there.", "The values leave out spin–orbit coupling."], "structure": {"cell": {"a": 3.719, "c": 7.368}, "sites": [["Sr", "1a", 0, 0, 0], ["Ca", "1b", 0, 0, 0.5], ["Au", "2h", 0.5, 0.5, 0.2753]], "relaxed_in": "r²SCAN", "starting_structure": "a calculated one from the Alexandria database"}, "values": {"mean_charges_e": {"Sr": 1.34, "Ca": 1.39, "Au": -1.37}, "mean_basin_volumes_Å3": {"Sr": 19.5, "Ca": 13.7, "Au": 34.3}}, "ground_state": {"method": "r²SCAN", "program": "our DFT code", "energy_above_hull_meV_per_atom": 51, "magnetic_order": "none"}, "notes_on_the_results": {"notes": ["The remaining notes are on the crystal's structure and ground state.", "Another structure of this formula, one from Alexandria in space group Amm2, lies 32 meV per atom below the crystal."]}, "run_times": {"this_property": ["Our DFT code, r²SCAN single point with Bader charges (4 atoms, 2,028 k-points): 23 s on 4 vCPUs (Intel Xeon)."]}}